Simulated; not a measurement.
{"formula": "Li3TbBi2", "space_group": "P-3m1", "property": "relaxed structure and formation energy", "method": {"name": "r²SCAN", "program": "our DFT code", "known_error": "On compounds of trivalent lanthanides with 4f in the core in our tests, it missed measured volumes by 1.5% and five formation enthalpies by 0.1 eV per atom on average. Its competing phases and elements may have used one too. Put on one zero, their energies agreed within 0.13 meV per atom in nine of ten, but about one magnetic run in fifty ended in another state."}, "notes": ["A learned potential took the relaxation's first steps, and DFT finished it. No distortion of lower symmetry was looked for, except any that an order of spins or orbitals brings, so the crystal may be unstable against one.", "The values with spin–orbit coupling rest on a further run, with no atom moved. All the others leave it out. In our tests on four compounds of Pb, formation energies lay 0.12 eV per atom below measured enthalpies on average without the coupling, and 0.03 below with it. The coupling's change in the states at the Fermi level is from a coarse mesh of k-points, which in our tests left it up to 0.06 per eV per atom off.", "The hull is built from a list of measured and predicted phases of these elements, in the same method. Most of those were relaxed by a learned potential and then loosely by DFT, which in a few left the potential's cell as it was.", "A label such as Li1 counts that element's sites, in the structure's order.", "Our list of phases has no other structure of this formula, so none was compared.", "Tb is calculated as trivalent, with its 4f electrons held in the core, so their moment and levels are left out. Its PAW file is pslibrary's, regenerated with an added f projector that was set by agreement with VASP.", "Its values with spin–orbit coupling are our DFT code's without it, plus the changes that VASP finds in r²SCAN, since our DFT code can't add it with our PAW files that hold 4f electrons in the core."], "caution": "Some of these results are doubtful; see the notes after them.", "structure": {"cell": {"a": 4.634, "c": 7.329}, "sites": [["Li", "1a", 0, 0, 0], ["Li", "2d", "1/3", "2/3", 0.1479], ["Tb", "1b", 0, 0, 0.5], ["Bi", "2d", "1/3", "2/3", 0.7472]], "relaxed_in": "r²SCAN", "before_relaxation": {"source": "a measured one from the Crystallography Open Database", "space_group": "P-3m1", "cell": {"a": 4.617, "c": 7.309}, "sites": [["Li", "1a", 0, 0, 0], ["Li", "2d", "1/3", "2/3", 0.147], ["Tb", "1b", 0, 0, 0.5], ["Bi", "2d", "1/3", "2/3", 0.7449]]}}, "values": {"formation_energy_eV_per_atom": -0.81, "energy_above_hull_meV_per_atom": 0, "band_gap_eV": 0.0, "states_at_fermi_level_per_eV_per_atom": 0.02, "unenhanced_sommerfeld_coefficient_mJ_per_K2_per_mol_of_atoms": 0.05, "density_g_per_cm3": 7.28, "volume_Å3_per_atom": 22.72, "magnetic_order_without_4f_moments": "none", "formation_energy_with_spin_orbit_eV_per_atom": -0.786, "band_gap_with_spin_orbit_eV": 0.0, "states_at_fermi_level_with_spin_orbit_per_eV_per_atom": 0.07, "dimensions_of_bonding": 3, "is_polar": false, "nearest_neighbours_Å": {"Li–Bi": 2.78, "Li–Li": 2.89, "Tb–Bi": 3.23}, "neighbours": {"Li1": "6 Li at 2.89 Å, 6 Bi at 3.25 Å and 2 Tb at 3.66 Å", "Li2": "4 Bi (3 at 2.78 and 1 at 2.94 Å), 3 Li at 2.89 Å and 3 Tb at 3.72 Å [3 more Li at 3.44 Å]", "Tb": "6 Bi at 3.23 Å and 8 Li (2 at 3.66 and 6 at 3.72 Å)", "Bi": "7 Li (3 at 2.78, 1 at 2.94 and 3 at 3.25 Å) and 3 Tb at 3.23 Å"}, "lowest_mixture_of_other_formulas": [{"formula": "Li3Bi", "space_group": "P6_3/mmc", "share_of_atoms": 0.667, "formation_energy_eV_per_atom": -0.631, "structure_is_from": "the Materials Project"}, {"formula": "TbBi", "space_group": "Fm-3m", "share_of_atoms": 0.333, "formation_energy_eV_per_atom": -1.127, "structure_is_from": "the Materials Project"}], "energy_above_that_mixture_meV_per_atom": -14}, "measured": ["Measured at 200 K: a = 4.617 Å and c = 7.309 Å (Prakash et al., Acta Crystallographica C, 2015; COD 2020126). The relaxed volume is 1.0% larger. In the measured cell, the relaxed fractional coordinates put every atom within 0.02 Å of its measured place.", "Measured: volume 22.48 Å³/atom (200 K, diffraction)."], "notes_on_the_results": {"notes": ["The states at the Fermi level are averaged over about 0.1 eV. Its bands overlap so little that this average may be what gives it most of them, so they and the Sommerfeld coefficient are only rough.", "The formation energy is relative to bcc Li, hcp Tb (with weak ferromagnetic 5d moments in r²SCAN; another order or stacking of that metal may lie slightly lower) and rhombohedral Bi.", "The relaxed crystal is itself among the listed phases, and the Materials Project or the COD lists a sample in its space group.", "Formation energies here have false steps from one lanthanide to the next. The energy above the hull mostly cancels these steps. These calculations overstate the lanthanides' contraction. In our r²SCAN tests against measured cells, insulators' volumes were typically 2% too large with Pr or Nd and 1 to 2% too small with Dy to Tm, against 0.5% too large with Y, La or Lu.", "No moments survive from a start with parallel spins.", "It has no gap, as the valence and conduction bands overlap, by at least 0.05 eV.", "In VASP's r²SCAN it has no gap with spin–orbit coupling, as the valence and conduction bands overlap by at least 0.52 eV. Without it there is none, as they overlap by at least 0.05 eV. The two overlaps come from different k-points, so a change in them needn't all be the coupling's.", "Its bands, in r²SCAN, touch or overlap only slightly, and that functional can close a real gap."]}, "run_times": {"relaxation_and_ground_state": ["Our DFT code, r²SCAN single point, 4 runs (6 atoms): from 5 s (288 k-points, light settings) to 10 s (100 k-points, spin-polarised) on 4 vCPUs (AMD EPYC), summing to 30 s.", "Our DFT code, r²SCAN relaxation (6 atoms, 320 k-points, 6 steps): 10 s on 4 vCPUs (AMD EPYC).", "Our DFT code, r²SCAN single point with band energies, 2 runs (6 atoms, 450 k-points): 8 s (bands at 11 k-points) and 14 s (bands at 190 k-points) on 4 vCPUs (AMD EPYC).", "Our DFT code, r²SCAN single point with band energies (6 atoms, 450 k-points, bands at 666 k-points): 9 s on 16 vCPUs (AMD EPYC)."]}}